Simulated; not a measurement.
{"formula": "Ti4FePd3", "space_group": "P4/mmm", "property": "relaxed structure and formation energy", "method": {"name": "r²SCAN", "program": "dft", "known_error": "On magnetic metals in our tests, it missed measured formation enthalpies by 0.08 eV per atom and volumes by 2% on average. Its competing phases and elements may have used any of our builds. Put on one zero, their energies agreed within 0.13 meV per atom in nine of ten, but about one magnetic run in fifty ended in another state."}, "notes": ["A learned potential took the relaxation's first steps, and DFT finished it. No distortion of lower symmetry was looked for, except any that an order of spins or orbitals brings, so the crystal may be unstable against one.", "The hull is built from a list of measured and predicted phases of these elements, in the same method. Most of those were relaxed by a learned potential and then loosely by DFT, which in a few left the potential's cell as it was.", "In our tests the cohesive energies of 22 transition metals missed by 0.4 eV per atom on average, and a compound carries its elements' errors in proportion.", "The states at the Fermi level are averaged over about 0.1 eV.", "A label such as Ti1 counts that element's sites, in the structure's order.", "The formation energy is relative to ω-Ti (lower in r²SCAN than its usual form), ferromagnetic bcc Fe and fcc Pd (ferromagnetic in r²SCAN, unlike the real metal; the moments lower that metal by about 10 meV per Pd atom).", "Our list of phases has no other structure of this formula, so none was compared.", "r²SCAN puts the magnetic metals Cr, Fe and Co too low in energy beside many of their compounds, so one that has been made can seem unstable, most of all where that element is among its competing phases. In our tests, the formation energies of CoSb, Co₂P, Zr₂Co, HfCo₂, FeGe, FeSi and Cr₃Si lay about 0.1 to 0.2 eV per atom above measured ones, but those of Pt's alloys with Cr or Fe (CrPt₃, FePt, FePt₃ and Fe₃Pt) lay about as far below.", "r²SCAN can give a metal moments that are too large, or that the real one lacks, and can choose the wrong order."], "structure": {"cell": {"a": 2.896, "c": 14.267}, "sites": [["Ti", "2g", 0, 0, 0.105], ["Ti", "2g", 0, 0, 0.3684], ["Fe", "1c", 0.5, 0.5, 0], ["Pd", "1d", 0.5, 0.5, 0.5], ["Pd", "2h", 0.5, 0.5, 0.2335]], "relaxed_in": "r²SCAN", "before_relaxation": {"source": "a calculated one from the Alexandria database", "space_group": "P4/mmm", "cell": {"a": 2.878, "c": 14.492}, "sites": [["Ti", "2g", 0, 0, 0.1041], ["Ti", "2g", 0, 0, 0.3688], ["Fe", "1c", 0.5, 0.5, 0], ["Pd", "1d", 0.5, 0.5, 0.5], ["Pd", "2h", 0.5, 0.5, 0.2347]]}}, "values": {"formation_energy_eV_per_atom": -0.459, "energy_above_hull_meV_per_atom": 14, "cohesive_energy_eV_per_atom": 4.92, "band_gap_eV": 0.0, "states_at_fermi_level_per_eV_per_atom": 0.77, "unenhanced_sommerfeld_coefficient_mJ_per_K2_per_mol_of_atoms": 1.82, "density_g_per_cm3": 7.86, "volume_Å3_per_atom": 14.96, "magnetic_order": "antiferromagnetic", "kind_of_order_is_decided_in_this_method": true, "net_moment_μB_per_formula_unit": 0.0, "dimensions_of_bonding": 3, "is_polar": false, "nearest_neighbours_Å": {"Ti–Fe": 2.54, "Ti–Pd": 2.75}, "neighbours": {"Ti1": "4 Fe at 2.54 Å, 4 Pd at 2.75 Å and 5 Ti (4 at 2.90 and 1 at 3.00 Å)", "Ti2": "8 Pd (4 at 2.78 and 4 at 2.81 Å) and 4 Ti at 2.90 Å [cuboctahedron]", "Fe": "8 Ti at 2.54 Å and 4 Fe at 2.90 Å [distorted cuboctahedron]", "Pd1": "8 Ti at 2.78 Å and 4 Pd at 2.90 Å [cuboctahedron]", "Pd2": "8 Ti (4 at 2.75 and 4 at 2.81 Å) and 4 Pd at 2.90 Å [cuboctahedron]"}, "shortest_distances_of_other_pairs_Å": {"Fe–Pd": 3.33}, "lowest_mixture_of_other_formulas": [{"formula": "TiPd", "space_group": "P31m", "share_of_atoms": 0.75, "formation_energy_eV_per_atom": -0.555, "structure_is_by_analogy": true}, {"formula": "TiFe", "space_group": "Pm-3m", "share_of_atoms": 0.25, "formation_energy_eV_per_atom": -0.228, "structure_is_from": "the Materials Project"}], "energy_above_that_mixture_meV_per_atom": 14}, "run_times": {"relaxation_and_ground_state": ["The learned potential PET-OMat, first guess at the structure, which DFT may not use (8 atoms): 7 s on 4 vCPUs (AMD EPYC).", "r²SCAN single point, 5 runs (spin-polarised): from 20 s (8 atoms, 72 k-points) to 3.5 min (16 atoms, 144 k-points, light settings) on 4 vCPUs (AMD EPYC), summing to 5.5 min.", "r²SCAN single point (16 atoms, 144 k-points, spin-polarised, light settings): 53 s on 16 vCPUs (AMD EPYC).", "r²SCAN relaxation, 7 runs (spin-polarised): from 20 s (8 atoms, 784 k-points, 5 steps) to 3.5 min (32 atoms, 84 k-points, 10 steps) on 16 vCPUs (AMD EPYC), summing to 7.8 min.", "r²SCAN single point, 12 runs: from 7 s (8 atoms, 288 k-points, light settings) to 67 s (8 atoms, 784 k-points, spin-polarised) on 4 vCPUs (AMD EPYC), summing to 5.1 min.", "r²SCAN single point, 5 runs (spin-polarised): from 21 s (16 atoms, 144 k-points, light settings) to 43 s (32 atoms, 72 k-points, light settings) on 16 vCPUs (AMD EPYC), summing to 2.4 min.", "r²SCAN single point with band energies (16 atoms, 392 k-points, bands at 126 k-points, spin-polarised): 42 s on 16 vCPUs (AMD EPYC).", "Together these used 3.8 vCPU-hours."]}}